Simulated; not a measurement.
{"step": "Rh(C2H4)2(acac)* → Rh(CH3C(O)CHC(CH2)O)(C2H4)2* + H*", "covered_by": "CO*, 12 in the cell, or 7.6 a nm²", "abbreviations": {"acac": "acetylacetonate, C5H7O2"}, "face": "Rh(111)", "about": "Part of a network of reactions for the thermal atomic layer deposition of Rh on itself. The slab was cut from the crystal at rev-vdW-DF2's lattice (a = 3.811 Å), and is 6.6 Å thick, with its lowest 50% of atoms held. In rev-vdW-DF2's tests of this slab with Cl, CO and an adatom, a finer k-mesh than the energies' moved an energy of adsorption by up to 0.01 eV (0.6%), a wider cell (where the site was the same) by 0.04 eV (2.1%), and more held layers by 0.06 eV (3.0%), where the percentages are of those energies' mean size. The clean slab has no moment in rev-vdW-DF2, but r²SCAN+rVV10 has a magnetic state that is 3 meV an atom lower, which isn't used.", "method": "Plane-wave PAW DFT in our DFT code. rev-vdW-DF2 made the structures and vibrations, from starts that learned potentials proposed, and r²SCAN+rVV10, optB88-vdW and RPBE are single points on those structures. optB88-vdW is close kin to rev-vdW-DF2, so their agreement shows little. RPBE has no dispersion, so it binds large fragments too weakly, to the slab and to each other. A star marks what is adsorbed. Energies are electronic, with no zero-point energy unless they say so. PET-MAD ran with D3 dispersion. The slab is Rh100, with its lowest 50 atoms held, in a cell of 1.57 nm² by 25 Å, with a dipole correction. Its k-mesh is 2×2 shifted for structures and 3×3 for energies, which are extrapolated from a Gaussian smearing of 0.2 eV. Each energy had a search for lower electronic states. rev-vdW-DF2's also tested for a magnet, and the other methods have spin only where it found one. In a bond or a structure the slab's atoms are marked (s) and the layer's (l), and z is from the slab's highest atom under the layer alone. Atoms count as bonded within 1.22 times the sum of their covalent radii plus 0.1 Å, and hollows of different stacking aren't told apart. Wavenumbers are with the slab held still, so by the reduced mass the stretch of a bond to one of its atoms is too low, by up to about half where that atom is much the lighter. The layer is held still too, so the stretch of a heavy atom's bond to one of its light atoms can be several times too low. The layer's copies are spectators, and whatever the equation names is added to them. Every structure has that same count, which stay whole on the slab but are arranged anew, and its energy is taken against the layer alone, as its own search arranged it, which needn't be the lowest way. What is added can squeeze the spectators into the rest of a small cell, which can cost more than on a wide face at this coverage. Only a metal atom that is added, bare or in a complex, may bond to spectators, and not if one of its ligands is their like. Any other bond to one counts as another species, and so as another step. Whether such a layer would form, or last at a process's temperature, isn't tested here. Each reactant and product is at its lowest found, in a cell of its own with the whole layer. But Rh(C2H4)2(acac)* was sought by landing the free molecule, so a lower form may lie behind a barrier. A path may pass through such a form, and the values still count from the given one.", "the_layer_alone_in_rev-vdW-DF2": {"copies_by_their_bonds": {"C to 3 Rh": 9, "C to 1 Rh": 3}}, "search": "The learned potential PET-MAD began 18 scans and 40 guesses with the bonds half made, tried tops in 80 further arrangements of the spectators, and refined the lowest. DFT tried 3 of its lowest paths, and a lower one may exist. Moves between sites, of the spectators too, are taken to be faster than the step.", "known_errors": ["Against 15 barriers of small molecules on Ru, Rh, Ir and NiAl, derived from measurements (three are those of functionals that match molecular beams, one of them RPBE), the mean absolute error was 0.41 eV (46% of the mean size) in rev-vdW-DF2, 0.50 (55%) in r²SCAN+rVV10, 0.35 (39%) in optB88-vdW and 0.16 (18%) in RPBE. On average rev-vdW-DF2 put the 7 from the gas 0.56 eV (77%) too low, the 5 splittings on the surface 0.29 eV (31%) too low and the 3 recombinations 0.28 eV (22%) too high. In rev-vdW-DF2, 29 differences between them of over 0.2 eV (0.87 on average) were 58% off, and 86% had the right sign. So rev-vdW-DF2 missed our pass mark (0.2 eV and 25%, with differences under 50% off and 85% right in sign). RPBE met it. Trends between faces are barely tested. No measured case had a halogen, a precursor or a large ligand, or was on Mo or a silicide.", "In all 26 whole reactions that were checked against tabulated enthalpies (of metal halides, carbonyls and RuO₄), all four methods put the way from the gaseous precursor to the film too far uphill, by a mean 1.6 to 1.9 eV a molecule (47% to 57% of the mean size). Their spread doesn't show this error, and how it's shared among the steps is unknown.", "That check is of clean faces. Among spectators only two values were checked, water's binding among O on Ru and CO's barrier to burning among O on Rh (with 0.44 of a layer, against the measured 0.5), and the mean absolute error was 0.18 eV (20% of the mean size) in rev-vdW-DF2, 0.33 (37%) in r²SCAN+rVV10, 0.18 (21%) in optB88-vdW and 0.27 (30%) in RPBE. These are too few for a pass.", "A lower arrangement may exist. A fragment that is no step's reactant has seldom had such a start.", "Of 161 random states and tops on covered faces, a search twice as long from another seed found one lower by over 0.1 eV for 29 (18%), by 1.12 eV at most, and only a higher one for 25. It found one for 1 of the 2 that had none.", "In 14 random cases with no spin in the narrower cells, VASP's r²SCAN+rVV10 gave the saddles' heights over their two ends within 0.008 eV of this program's on average (1.0% of their mean size), and 0.04 eV at worst."], "outcome": "The top is a saddle that was converged on DFT's forces, with a negative curvature along its mode. DFT relaxations from its two sides gave the structures before and after it. Those could stop at 0.05 eV/Å, so either may be a shelf and no true minimum.", "top_above_the_reactants_eV": {"covered": {"rev-vdW-DF2": 0.58, "r²SCAN+rVV10": 0.59, "optB88-vdW": 0.7, "RPBE": 0.69, "range": "0.12 eV, 19% of their mean size (0.12 eV without RPBE)"}, "clean": {"rev-vdW-DF2": 0.45, "r²SCAN+rVV10": 0.39, "optB88-vdW": 0.54, "RPBE": 0.55}}, "top_above_the_free_molecule_eV": {"covered": {"rev-vdW-DF2": -1.21, "r²SCAN+rVV10": -1.98, "optB88-vdW": -1.15, "RPBE": 3.25, "range": "5.23 eV, 276% of their mean size (0.83 eV without RPBE)", "signs": "differ, but only by RPBE's"}, "clean": {"rev-vdW-DF2": -2.02, "r²SCAN+rVV10": -2.73, "optB88-vdW": -1.94, "RPBE": 1.02}}, "rise_of_the_top_from_the_clean_face_eV": {"rev-vdW-DF2": 0.81, "r²SCAN+rVV10": 0.74, "optB88-vdW": 0.79, "RPBE": 2.23, "range": "1.49 eV, 130% of their mean size (0.07 eV without RPBE)", "signs": "agree"}, "rates": {"about": "By transition-state theory, at kT/h over the highest in free energy of the top and the two sides, with no tunnelling, diffusion or count of equivalent paths. Where two fragments meet, a constant is per site, and is to be multiplied by both coverages. The adsorbate's atoms vibrate harmonically on a rigid slab, with imaginary modes and those under 50 cm⁻¹ raised to that, which understates the entropy of what is loosely bound. They leave out the layer's own vibrations and the entropy of its arrangements. The products apart have no energy here, so no rise to them is counted.", "°C": [200, 300, 400], "forward": {"rev-vdW-DF2_zero_point_change_to_the_top_eV": -0.16, "rev-vdW-DF2_prefactor_over_the_top_at_300_°C_per_s": "4.2e+12", "log10_rate_constant_per_s": {"rev-vdW-DF2": [8.1, 9.0, 9.5], "r²SCAN+rVV10": [8.0, 8.9, 9.5], "optB88-vdW": [6.8, 7.9, 8.6], "RPBE": [6.9, 7.9, 8.7], "range": [1.3, 1.1, 0.9], "range_without_RPBE": [1.3, 1.1, 0.9]}}, "from_the_gas": {"about": "Of an ideal gas that is trapped at every collision, and then either leaves or takes this step, on 15 sites a nm². It assumes a free way to where the path begins, which may be a ready hole in the layer, so the real chance may be orders of magnitude lower.", "collisions_per_site_and_s_at_10_Pa": [5000.0, 4600.0, 4200.0], "log10_chance_per_collision_if_the_way_in_is_free": {"rev-vdW-DF2": [0.0, 0.0, 0.0], "r²SCAN+rVV10": [0.0, 0.0, 0.0], "optB88-vdW": [0.0, 0.0, 0.0], "RPBE": [-41.8, -35.9, -31.7], "range": [41.8, 35.9, 31.7], "range_without_RPBE": [0.0, 0.0, 0.0]}}}, "in_rev-vdW-DF2": {"apart": {"Rh(C2H4)2(acac)*": "C to 1 Rh (×3); O to 1 Rh (×2)"}, "along_the_path": {"before": {"eV_against_the_top_on_the_structures_mesh": -0.58, "parting_C14–H16_Å": 1.11, "bonded": "C to 1 Rh (×3); O to 1 Rh (×2)"}, "top": {"eV_against_the_top_on_the_structures_mesh": 0.0, "parting_C14–H16_Å": 1.53, "bonded": "C to 1 Rh (×4); H to 1 Rh; O to 1 Rh (×2)"}, "after": {"eV_against_the_top_on_the_structures_mesh": -0.37, "parting_C14–H16_Å": 2.25, "bonded": "C to 1 Rh (×4); H to 3 Rh; O to 1 Rh (×2)"}}, "at_the_top": {"bonds_to_the_slab_Å": {"C14–Rh(s)": [2.29], "H16–Rh(s)": [1.68], "C18–Rh(s)": [2.29], "O19–Rh(s)": [2.15], "C20–Rh(s)": [2.16], "C22–Rh(s)": [2.21], "O27–Rh(s)": [2.05]}, "own_bonds_Å": {"Rh1–C2": 2.12, "Rh1–C5": 2.16, "C2–C5": 1.4, "Rh1–C8": 2.13, "Rh1–C11": 2.12, "C8–C11": 1.4, "C14–C18": 1.48, "Rh1–O19": 2.11, "C18–O19": 1.35, "C18–C20": 1.45, "C20–C22": 1.48, "C22–C23": 1.51, "Rh1–O27": 2.07, "C22–O27": 1.39}, "bader_charge_e": 0.09, "bader_charges_e": {"Rh1": 0.67, "C2": -0.07, "C5": -0.08, "C8": -0.06, "C11": -0.07, "C14": -0.12, "C18": 0.55, "O19": -1.03, "C20": -0.1, "C22": 0.45, "C23": 0.02, "O27": -0.98}, "work_function_eV": {"the_layer_alone": 6.87, "with_it": 5.75}, "wavenumbers_cm-1": "874i 59 71 92 101 117 129 155 183 186 199 216 253 268 271 284 294 323 356 368 380 384 402 428 451 473 479 517 556 586 656 662 697 775 800 811 814 848 912 915 924 951 956 980 983 990 993 1027 1067 1090 1167 1180 1182 1186 1238 1246 1272 1354 1373 1390 1406 1419 1420 1426 1487 1503 1617 2909 2930 2965 3020 3028 3032 3055 3058 3074 3087 3102 3104 3121 3185", "to_the_nearest_spectators_Å": ["H6–O(l) 2.05", "H25–O(l) 2.25", "H21–O(l) 2.30"], "structure_Å": "Rh1 0.00 0.00 2.90; C2 0.66 1.08 4.61; H3 0.15 0.68 5.50; H4 0.47 2.13 4.39; C5 1.77 0.45 4.06; H6 2.46 1.02 3.44; H7 2.18 -0.46 4.50; C8 -0.28 -1.68 4.18; H9 0.16 -1.53 5.17; H10 -1.34 -1.94 4.17; C11 0.54 -2.04 3.10; H12 0.08 -2.53 2.24; H13 1.62 -2.18 3.20; C14 -1.59 3.84 2.15; H15 -2.46 4.18 2.73; H16 -2.34 4.67 1.12; H17 -0.66 4.25 2.54; C18 -1.55 2.37 1.96; O19 -0.30 1.86 1.97; C20 -2.74 1.55 1.99; H21 -3.63 2.03 2.42; C22 -2.82 0.07 1.99; C23 -3.64 -0.57 3.09; H24 -3.11 -0.39 4.04; H25 -4.63 -0.12 3.17; H26 -3.73 -1.65 2.94; O27 -1.63 -0.62 1.78; Rh(s) -1.18 4.34 -0.05; Rh(s) -2.50 2.04 -0.10; Rh(s) 0.19 2.00 -0.12; Rh(s) -3.77 -0.27 0.02; Rh(s) -1.15 -0.34 -0.19; O(l) 4.32 1.17 2.59; O(l) -6.31 1.25 2.57; O(l) -4.97 3.89 2.59"}}, "notes": ["In RPBE the reactant lies above the free molecule at this structure, so barriers and rates from that state mean little there."], "doubts": ["The barrier to getting through the layer from the gas has no estimate here, and may be what limits this step.", "Some of these results are doubtful; see the notes after them."], "notes_on_the_results": {"doubts": ["On PET-MAD 12 of 112 starts of Rh(C2H4)2(acac)* on the clean face broke up, so it may split as it lands. Its state is only the lowest that stayed whole."]}, "run_times": ["a search for a fragment's layers with the learned potential PET-MAD (162 atoms): 3,281 s on 16 vCPUs (AMD EPYC).", "anneals by molecular dynamics, and relaxations with a learned potential, and not DFT (124 atoms): 139 s on one shared H100.", "relaxations with a learned potential, and not DFT (124 atoms): 2 s on one shared H100.", "rev-vdW-DF2 relaxation of a slab in our DFT code, 4 runs (124 atoms): 182 to 451 s each on 16 vCPUs (AMD EPYC, Intel Xeon).", "rev-vdW-DF2 single point on a slab in our DFT code, with a search for lower electronic states, 3 runs (124 to 151 atoms): 210 to 1,522 s each on 16 vCPUs (AMD EPYC, Intel Xeon).", "a search for a fragment's poses with the learned potential PET-MAD (127 atoms): 2,050 s on 16 vCPUs (AMD EPYC).", "a search for a step's saddles with the learned potential PET-MAD, 2 runs (127 to 151 atoms): 1,400 to 1,677 s each on 16 vCPUs (AMD EPYC).", "a search for a fragment's poses among spectators with the learned potential PET-MAD (151 atoms): 2,391 s on 16 vCPUs (AMD EPYC).", "rev-vdW-DF2 search for a saddle and its ends in our DFT code, with the learned potential PET-MAD choosing the steps (151 atoms): 2,346 s on 16 vCPUs (AMD EPYC).", "r²SCAN+rVV10 single point on a slab in our DFT code, with a search for lower electronic states, 2 runs (124 to 151 atoms): 574 to 960 s each on 16 vCPUs (AMD EPYC, Intel Xeon).", "optB88-vdW single point on a slab in our DFT code, with a search for lower electronic states, 2 runs (124 to 151 atoms): 226 to 414 s each on 16 vCPUs (AMD EPYC, Intel Xeon).", "RPBE single point on a slab in our DFT code, with a search for lower electronic states, 2 runs (124 to 151 atoms): 93 to 105 s each on 16 vCPUs (AMD EPYC).", "rev-vdW-DF2 force constants of an adsorbate by finite differences in our DFT code, 5 runs (151 atoms): 1,113 to 4,533 s each on 16 vCPUs (AMD EPYC, Intel Xeon)."]}